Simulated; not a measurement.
{"material": "amorphous Hf₀.₉La₀.₁O₁.₉₅ on Si₃Ge", "family": "amorphous insulators on silicon, germanium and other cubic channels", "design": {"channel": "Si3Ge", "host": "Hf", "guest": "La", "share": 0.1, "nitrogen": 0}, "what": "one cell of amorphous Hf₀.₉La₀.₁O₁.₉₅", "formula": "Hf32La4O70", "method": "Quenched from the melt with the learned potential PET-MAD, which also gave the vibrations, and relaxed with its cell in r²SCAN (our DFT code). The gap with vibrations is from one snapshot, so its difference from the gap at rest is noisy. A gap is at Γ. It passes over one filled level for every 20 anions, and up to as many empty ones that are spread over fewer than ten atoms. The optical permittivity is from r²SCAN in VASP.", "check_against_measurements": {"summary": "This method failed its check, against internal photoemission from one group on 12 channels and photoemission from seven groups on silicon. Between channels, a change in the insulator's conduction edge over the channel's valence edge was 0.68 eV off (root mean square), where 0.5 was allowed and predicting no change gives 0.70. A change of insulator was 0.69 eV off for electrons, against 0.64, and 0.87 for holes, against 0.92. Without silica, both were about twice as far off as predicting no change. Against internal photoemission, the conduction edges of insulators other than silica lay 0.5 eV too low on silicon, on average, and 0.5 eV too high on germanium. Barriers for holes were 0.7 eV too high on average, and Al₂O₃'s and HfO₂'s on silicon 0.9 to 2.3 eV too high. Nine of the alloy channels weren't compared, SiGe among them. The channel's gap, which the barrier for electrons subtracts, is unchecked, as are the density, the permittivity and the bonds.", "properties": {}}, "caveats": ["By our own rule, a cell is partly crystallised if its cations' strongest Bragg peak is over half a perfect crystal's. Glassy ones have 0.15 to 0.4 of it, and some lie between.", "The hybrid's gaps of these glasses can miss those of real films by about 2 eV either way. Silica's is 9.9 eV against a measured 8.9 (Afanas'ev and Stesmans, 2000)."], "quench_ps": 13.8, "partly_crystallised": false, "density_g_cm3": 7.922, "optical_permittivity_zz": 3.852, "gap_ev": {"r2scan": 4.652, "hse06": 5.762, "dielectric_dependent_pbe0": 6.611, "dielectric_dependent_pbe0_with_vibrations": 6.112}, "cations": {"Hf": {"anions_around": 6.188, "median_bond_angstrom": 2.092}, "La": {"anions_around": 6.75, "median_bond_angstrom": 2.498}}, "largest_force_left_ev_angstrom": 0.047, "structure_from_learned_potential": {"lattice_angstrom": [[11.563, 0.0, 0.0], [0.0, 11.563, 0.0], [0.0, 0.0, 11.563]], "sites_fractional": [["O", 0.6921, 0.4822, 0.4386], ["O", 0.9148, 0.1077, 0.6218], ["O", 0.5698, 0.2668, 0.278], ["O", 0.7266, 0.2377, 0.0949], ["O", 0.738, 0.4647, 0.6668], ["O", 0.2691, 0.6395, 0.7691], ["Hf", 0.8448, 0.5014, 0.8141], ["Hf", 0.9708, 0.5357, 0.0593], ["Hf", 0.7254, 0.5622, 0.2743], ["Hf", 0.0794, 0.0796, 0.9779], ["Hf", 0.0575, 0.8657, 0.4553], ["Hf", 0.3305, 0.4862, 0.791], ["Hf", 0.9143, 0.2793, 0.5915], ["O", 0.0362, 0.4877, 0.8945], ["O", 0.8876, 0.9182, 0.8216], ["O", 0.886, 0.2489, 0.4148], ["Hf", 0.8236, 0.0759, 0.4649], ["O", 0.8436, 0.405, 0.9755], ["O", 0.2487, 0.331, 0.8312], ["Hf", 0.8934, 0.2525, 0.0554], ["O", 0.4518, 0.4414, 0.6711], ["O", 0.723, 0.9859, 0.1374], ["La", 0.6293, 0.3903, 0.9972], ["Hf", 0.4116, 0.4622, 0.4918], ["O", 0.1111, 0.3397, 0.3534], ["O", 0.3977, 0.0767, 0.4801], ["O", 0.3495, 0.6047, 0.1755], ["O", 0.0706, 0.6812, 0.042], ["O", 0.5339, 0.3223, 0.4851], ["La", 0.1676, 0.7168, 0.2202], ["La", 0.9125, 0.9462, 0.1944], ["Hf", 0.7498, 0.8661, 0.6852], ["O", 0.0628, 0.9167, 0.0365], ["Hf", 0.3279, 0.2672, 0.9785], ["O", 0.3983, 0.4526, 0.9494], ["O", 0.7026, 0.9801, 0.544], ["O", 0.0902, 0.2619, 0.6357], ["O", 0.0077, 0.7988, 0.2987], ["Hf", 0.0761, 0.3489, 0.8046], ["O", 0.7185, 0.1206, 0.3337], ["O", 0.1353, 0.9765, 0.5824], ["O", 0.4293, 0.997, 0.7168], ["O", 0.1554, 0.4708, 0.6867], ["Hf", 0.1511, 0.2426, 0.206], ["O", 0.8842, 0.0835, 0.9821], ["O", 0.7366, 0.254, 0.5613], ["O", 0.8081, 0.5977, 0.1222], ["Hf", 0.3625, 0.9573, 0.3356], ["O", 0.0721, 0.7978, 0.7793], ["O", 0.9116, 0.8758, 0.591], ["Hf", 0.8256, 0.5625, 0.5423], ["O", 0.3837, 0.8329, 0.2172], ["O", 0.3064, 0.2937, 0.5209], ["Hf", 0.4195, 0.219, 0.3685], ["O", 0.8895, 0.644, 0.9157], ["O", 0.5743, 0.7379, 0.0525], ["O", 0.032, 0.2479, 0.9389], ["O", 0.9942, 0.3627, 0.1499], ["O", 0.628, 0.7105, 0.312], ["O", 0.1028, 0.7185, 0.5359], ["Hf", 0.0089, 0.9726, 0.7007], ["O", 0.119, 0.0618, 0.8109], ["O", 0.9483, 0.9969, 0.3883], ["O", 0.6875, 0.5499, 0.8849], ["O", 0.9324, 0.594, 0.686], ["O", 0.3818, 0.3934, 0.325], ["Hf", 0.5263, 0.996, 0.5773], ["Hf", 0.3999, 0.4414, 0.1626], ["Hf", 0.7505, 0.9729, 0.9464], ["Hf", 0.9896, 0.7935, 0.9331], ["O", 0.2199, 0.1488, 0.0535], ["O", 0.0144, 0.1395, 0.1539], ["Hf", 0.6056, 0.3312, 0.655], ["La", 0.2724, 0.1179, 0.6653], ["O", 0.5664, 0.5199, 0.1786], ["Hf", 0.1594, 0.3857, 0.5199], ["O", 0.8724, 0.5858, 0.3718], ["Hf", 0.1112, 0.6515, 0.6882], ["O", 0.4679, 0.2854, 0.0803], ["O", 0.0442, 0.5526, 0.2242], ["O", 0.2466, 0.3626, 0.1195], ["Hf", 0.7223, 0.6954, 0.9763], ["O", 0.4708, 0.0728, 0.2569], ["O", 0.546, 0.1646, 0.6467], ["Hf", 0.5832, 0.7424, 0.4876], ["O", 0.7427, 0.7121, 0.5614], ["O", 0.7935, 0.3964, 0.2614], ["O", 0.6838, 0.0111, 0.7778], ["O", 0.9712, 0.4358, 0.5095], ["O", 0.2535, 0.5222, 0.4867], ["O", 0.3792, 0.1542, 0.8632], ["O", 0.8379, 0.8317, 0.0278], ["Hf", 0.5396, 0.1103, 0.8198], ["O", 0.7027, 0.8039, 0.8472], ["O", 0.6035, 0.2825, 0.8238], ["O", 0.2676, 0.1583, 0.2995], ["Hf", 0.9619, 0.432, 0.3198], ["Hf", 0.4939, 0.7044, 0.1916], ["Hf", 0.6178, 0.1187, 0.1674], ["O", 0.5989, 0.0713, 0.9823], ["O", 0.5768, 0.8322, 0.6375], ["O", 0.4842, 0.8793, 0.437], ["O", 0.4783, 0.6162, 0.4832], ["O", 0.9059, 0.3444, 0.7524], ["O", 0.2066, 0.8919, 0.3642], ["Hf", 0.7003, 0.3035, 0.3853]]}, "structure_after_r2scan": {"lattice_angstrom": [[11.562, -0.05, -0.181], [-0.05, 11.748, 0.107], [-0.181, 0.107, 11.404]], "sites_fractional": [["O", 0.6896, 0.4785, 0.4365], ["O", 0.9187, 0.1037, 0.6301], ["O", 0.5767, 0.2584, 0.2809], ["O", 0.7306, 0.2327, 0.0976], ["O", 0.728, 0.4734, 0.6706], ["O", 0.2686, 0.64, 0.7766], ["Hf", 0.8389, 0.5024, 0.8137], ["Hf", 0.9702, 0.5374, 0.0586], ["Hf", 0.7193, 0.558, 0.2754], ["Hf", 0.0757, 0.0792, 0.9758], ["Hf", 0.0678, 0.867, 0.4512], ["Hf", 0.3362, 0.4913, 0.7947], ["Hf", 0.9171, 0.2716, 0.5961], ["O", 0.036, 0.4923, 0.897], ["O", 0.8856, 0.9163, 0.8193], ["O", 0.8835, 0.2308, 0.425], ["Hf", 0.8363, 0.0596, 0.4703], ["O", 0.8416, 0.4021, 0.9699], ["O", 0.2496, 0.3446, 0.8446], ["Hf", 0.8934, 0.2517, 0.0504], ["O", 0.4488, 0.4427, 0.6699], ["O", 0.7239, 0.9785, 0.1398], ["La", 0.6287, 0.3904, 0.0039], ["Hf", 0.4104, 0.4609, 0.4853], ["O", 0.1062, 0.3382, 0.3534], ["O", 0.4028, 0.0773, 0.4747], ["O", 0.3456, 0.6089, 0.1719], ["O", 0.0709, 0.6817, 0.0406], ["O", 0.5318, 0.3222, 0.4852], ["La", 0.172, 0.7224, 0.2168], ["La", 0.9162, 0.9495, 0.1921], ["Hf", 0.7481, 0.865, 0.6849], ["O", 0.0619, 0.9171, 0.0369], ["Hf", 0.3264, 0.2573, 0.9814], ["O", 0.4089, 0.4662, 0.9557], ["O", 0.7023, 0.9824, 0.5493], ["O", 0.0946, 0.264, 0.6447], ["O", 0.0131, 0.7992, 0.2968], ["Hf", 0.0772, 0.3583, 0.8073], ["O", 0.7221, 0.1103, 0.3385], ["O", 0.1379, 0.9762, 0.5834], ["O", 0.4297, 0.999, 0.7173], ["O", 0.1564, 0.4749, 0.6847], ["Hf", 0.1483, 0.2489, 0.2058], ["O", 0.8815, 0.0801, 0.9815], ["O", 0.7396, 0.2707, 0.5726], ["O", 0.806, 0.5888, 0.1218], ["Hf", 0.3694, 0.9581, 0.3295], ["O", 0.0679, 0.7967, 0.7806], ["O", 0.907, 0.8859, 0.5802], ["Hf", 0.8219, 0.561, 0.5424], ["O", 0.3866, 0.832, 0.2155], ["O", 0.3039, 0.2936, 0.5211], ["Hf", 0.423, 0.2211, 0.3629], ["O", 0.886, 0.645, 0.9141], ["O", 0.5754, 0.7406, 0.0517], ["O", 0.0297, 0.2457, 0.933], ["O", 0.9891, 0.3666, 0.1481], ["O", 0.6256, 0.7055, 0.3134], ["O", 0.1067, 0.7219, 0.5412], ["Hf", 0.0137, 0.9629, 0.7022], ["O", 0.1195, 0.0575, 0.8118], ["O", 0.9619, 0.9976, 0.3839], ["O", 0.683, 0.5501, 0.8881], ["O", 0.9324, 0.5928, 0.6846], ["O", 0.3861, 0.3925, 0.3166], ["Hf", 0.5279, 0.996, 0.5799], ["Hf", 0.3925, 0.4494, 0.1495], ["Hf", 0.7464, 0.969, 0.9476], ["Hf", 0.9847, 0.7939, 0.9354], ["O", 0.2183, 0.1447, 0.0539], ["O", 0.0144, 0.1444, 0.1519], ["Hf", 0.602, 0.333, 0.6573], ["La", 0.2714, 0.1189, 0.6595], ["O", 0.5626, 0.5211, 0.1759], ["Hf", 0.159, 0.3846, 0.5213], ["O", 0.8695, 0.5873, 0.3717], ["Hf", 0.1101, 0.6508, 0.6938], ["O", 0.4641, 0.2887, 0.0833], ["O", 0.0467, 0.5556, 0.2252], ["O", 0.2416, 0.3622, 0.1098], ["Hf", 0.7195, 0.6921, 0.9771], ["O", 0.4679, 0.0747, 0.2462], ["O", 0.5515, 0.1642, 0.6462], ["Hf", 0.5796, 0.7412, 0.4881], ["O", 0.7414, 0.7108, 0.5613], ["O", 0.7944, 0.394, 0.2686], ["O", 0.6775, 0.0076, 0.7798], ["O", 0.9671, 0.4292, 0.507], ["O", 0.2519, 0.517, 0.4767], ["O", 0.377, 0.1609, 0.8544], ["O", 0.8372, 0.8281, 0.0304], ["Hf", 0.5384, 0.112, 0.8203], ["O", 0.701, 0.8029, 0.8476], ["O", 0.6014, 0.2828, 0.8284], ["O", 0.2671, 0.1655, 0.2965], ["Hf", 0.9624, 0.439, 0.3187], ["Hf", 0.4928, 0.7049, 0.1882], ["Hf", 0.6247, 0.1125, 0.1728], ["O", 0.5989, 0.07, 0.9848], ["O", 0.5758, 0.8309, 0.6379], ["O", 0.4894, 0.882, 0.4342], ["O", 0.4741, 0.6161, 0.4809], ["O", 0.9078, 0.3545, 0.7477], ["O", 0.2137, 0.8929, 0.3618], ["Hf", 0.7067, 0.2965, 0.3908]]}, "run_times": ["r²SCAN and HSE06 on the channel's crystal in our DFT code (8 atoms): 120 s on 16 vCPUs (Intel Xeon).", "melt, quench and vibrations of the glass with PET-MAD, 6 runs (106 atoms): 1,339 to 1,938 s each on 4 vCPUs (AMD EPYC).", "r²SCAN relaxation of the glass in our DFT code, 6 runs (106 atoms): 173 to 441 s each on 16 vCPUs (AMD EPYC, Intel Xeon).", "levels of the glass in our DFT code, once with HSE06 and twice with dielectric-dependent PBE0, 6 runs (106 atoms): 516 to 2,639 s each on 16 vCPUs (AMD EPYC, Intel Xeon).", "melt and quench of the insulator on the channel with PET-MAD, 10 runs (216 atoms): 539 to 1,127 s each on 16 vCPUs (AMD EPYC, Intel Xeon).", "r²SCAN relaxation of the stack in our DFT code, 10 runs (216 atoms): 195 to 488 s each on 16 vCPUs (AMD EPYC, Intel Xeon)."]}